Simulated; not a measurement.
{"formula": "Zn4MnTe5", "space_group": "P3m1", "property": "refractive index and optical absorption", "method": {"name": "r²SCAN+rVV10 by independent particles, moved to HSE06's gap, without excitons, local fields, phonons or spin–orbit coupling", "program": "dft", "known_error": "We have no test on magnets, and in our tests on 54 other crystals with direct gaps over 1.2 eV, it missed the refractive index measured below the gap by 3% on average."}, "notes": ["In a magnet one shift for all transitions is crude, and those within an ion's own shell, which colour many such crystals, are missing. Its magnetic order, with its orbitals, has less symmetry than the given structure, and so adds to any difference between polarisations. Domains, or warmth, would average that part out. If p, d or f levels of Te form a band edge, spin–orbit coupling mixes them, which can brighten a weak or forbidden transition, though not one that parity forbids, and can shrink the spread between polarisations.", "Spin–orbit coupling, which is left out, narrows the band gap by an estimated 0.15 eV, and may move the onsets by as much.", "The onsets share the error of HSE06's gap. In our tests on eight chalcogenides of divalent manganese, HSE06 missed the measured gap by 0.3 eV on average, and was about 1 eV too narrow in the one oxide.", "The remaining notes are on the crystal's structure and ground state.", "A non-collinear magnetic order, of which none was calculated, may be lower.", "Without a U, the gap in r²SCAN+rVV10 of a compound with moments on an open d shell can be several times too narrow.", "With spin–orbit coupling a gap in r²SCAN+rVV10 is usually too narrow, so it needn't be nearer the real one than the gap without.", "r²SCAN+rVV10 can choose the wrong magnetic order, or give one to a crystal that really has none."], "caution": "Some of these results are doubtful; see the notes after them.", "structure": {"cell": {"a": 4.305, "c": 35.714}, "sites": [["Zn", "1a", 0, 0, 0], ["Zn", "1a", 0, 0, 0.1973], ["Zn", "1a", 0, 0, 0.3947], ["Zn", "1a", 0, 0, 0.5921], ["Zn", "1a", 0, 0, 0.7961], ["Zn", "1b", "1/3", "2/3", 0.0986], ["Zn", "1b", "1/3", "2/3", 0.296], ["Zn", "1b", "1/3", "2/3", 0.4934], ["Mn", "1b", "1/3", "2/3", 0.6933], ["Mn", "1b", "1/3", "2/3", 0.8972], ["Te", "1a", 0, 0, 0.1234], ["Te", "1a", 0, 0, 0.3208], ["Te", "1a", 0, 0, 0.5182], ["Te", "1a", 0, 0, 0.7222], ["Te", "1a", 0, 0, 0.9261], ["Te", "1b", "1/3", "2/3", 0.0246], ["Te", "1b", "1/3", "2/3", 0.2221], ["Te", "1b", "1/3", "2/3", 0.4195], ["Te", "1b", "1/3", "2/3", 0.6173], ["Te", "1b", "1/3", "2/3", 0.8212]], "relaxed_in": "r²SCAN+rVV10", "starting_structure": "a calculated one from the Alexandria database"}, "values": {"refractive_index_at_long_wavelengths": 2.66, "electronic_permittivity": 7.09, "refractive_index_at_589_nm": 2.91, "birefringence_at_long_wavelengths": 0.022, "birefringence_at_589_nm": 0.03, "abbe_number": null, "onset_of_direct_absorption_at_1_per_μm_eV": 2.53, "onset_above_band_gap_eV": 0.23, "onset_of_direct_absorption_at_10_per_μm_eV": 3.14, "direct_absorption_at_589_nm_per_μm": 0, "efficiency_of_an_ideal_solar_cell_0.5_μm_thick_by_direct_absorption_percent": 11.6}, "ground_state": {"method": "r²SCAN+rVV10", "program": "dft", "energy_above_hull_meV_per_atom": 16, "magnetic_order": "antiferromagnetic"}, "notes_on_the_results": {"notes": ["Every transition is moved up by 0.61 eV, which makes the least direct gap 2.30 eV, as in HSE06. That is also its band gap.", "The transition across r²SCAN+rVV10's least direct gap is weak: its Kane energy 2|p|²/m is 0.85 eV, as a mean over polarisations (1.3 across c and 0.00 along c). The first transition at that point whose mean Kane energy is 1 eV or more lies 0.16 eV higher.", "Some polarisation reaches 1 per μm at 2.45 eV, and at 2.64 eV all of them do, a spread of 0.19 eV. By axis, it is first reached at 2.47 eV across c and 2.63 eV along c.", "Up to 9 eV, the mean ε₂, smoothed by 0.1 eV, has peaks of 15 at 4.9 eV and 12 at 6.3 eV.", "The mean index rises by 0.2563 from 656 to 486 nm, for an Abbe number of 7.5, which doesn't count, since the crystal absorbs at or near those wavelengths.", "Sunlight (AM1.5G) offers 8.9 mA/cm² above the band gap of 2.30 eV, of which a film 500 nm thick on a mirror, with no reflection at its front, absorbs 6.3. With only the radiative loss of a perfect absorber with that gap, a film's efficiency would be 11.6%.", "The order of its spins splits polarisations that the given structure makes alike, so the spread of the onsets is unsure, and the birefringence may owe something to that order.", "The remaining notes are on the crystal's structure and ground state.", "In its magnetic order, a distortion strains the crystal by up to 0.2% and shifts atoms by up to 0.01 Å, which is averaged out in the structure that is given.", "The ground state's band edges weren't searched for again with spin–orbit coupling, so its gap with that may be too wide."]}, "run_times": {"this_property": ["HSE06 single point with band energies (40 atoms, 8 k-points, bands at 3 k-points, spin-polarised): 2.8 min on 32 vCPUs (Intel Xeon).", "r²SCAN+rVV10 single point with independent-particle optics (40 atoms, 45 k-points, 508 bands, k·p interpolation between the k-points, spin-polarised): 6.3 min on 16 vCPUs (AMD EPYC).", "r²SCAN+rVV10 single point with independent-particle optics (40 atoms, 45 k-points, 1 k-point for the optics, 93 empty bands, spin-polarised): 6.0 min on 16 vCPUs (Intel Xeon).", "Together these used 4.8 vCPU-hours."]}}